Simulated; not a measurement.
{"material": "IrGe on ZnO(000-1)", "family": "contacts to zinc oxide and gallium oxide", "design": {"semiconductor": "ZnO", "face": "(000-1)", "contact": "IrGe"}, "name": "IrGe on ZnO(000-1)", "semiconductor": "ZnO", "semiconductor_face": "(000-1)", "contact": "IrGe", "contact_structure": "MnP type", "contact_space_group": "Pnma", "spin": "none, so any magnetic order is left out", "terminating_element": null, "segregated_element": null, "method": "Periodic cells of alternating semiconductor and contact, each with two interfaces and its own orientation of the contact, which takes the strain. The learned potential PET-MAD chose each cell's endings and arrangement. Our DFT code then relaxed all but the semiconductor's middle in r²SCAN (PAW, 480 eV). A barrier joins r²SCAN's Fermi level to the bulk's HSE06 band edges through the electrostatic potential in that middle, with spin–orbit coupling in the valence edge. It is the named face's, and the interface energy is the mean of that face's and the opposite one's. The interface energy is against the bulk semiconductor and the strained contact, whose strain energy is the learned potential's, at the chemical potentials given, which are in the middle of any range that is left free, and against the pure element for any added atoms. That with no reservoir has each cell at the potentials that favour it least, of those that the two crystals allow. A relaxation has settled once its forces are under 0.12 eV/Å and the next step promises under 0.03 eV, or once they are under 0.35 eV/Å and two steps have gained under 0.03 eV.", "check_against_measurements": {"summary": "This method failed its comparison with measurements on such contacts. Against published electron barriers of 28 contacts on ZnO and β-Ga₂O₃, it was 0.57 eV off (root mean square), and 0.28 eV too low on average. The difference between two contacts was 0.75 eV off, which is worse than the 0.25 eV of predicting none, as it makes barriers vary with the metal far more than measured ones do. Compounds and interface energies are unchecked. That comparison came before the search was made to favour stoichiometric faces, and a rerun of most of its cases was still worse than predicting none. The calculated gaps of ZnO and β-Ga₂O₃ are only 2.50 and 4.19 eV, against a measured 3.35 (as quoted in Allen's thesis, University of Canterbury, 2008) and 4.88 (as quoted by Mock et al., Physical Review B 96, 245205, 2017), so hole barriers are probably too low. So these values are this method's, and aren't known to be a real contact's.", "properties": {}}, "notes": ["with one cell, the barrier is that of the arrangement found, and another search could give a different one", "on this polar face the barrier is rough, as the potential's slope in the semiconductor's middle is followed in a straight line to the face", "every interface is clean and at 0 K; the search lets the outer 3 to 4 Å of each crystal mix, which for a reactive metal can take up most or all of the contact, as that may be only 11 Å thick", "the search is short and can miss the lowest arrangement, and the barriers have no image lowering or band bending", "the k-mesh is shifted to leave out the zone's centre, so states at a band's very edge aren't sampled; a negative barrier means that the Fermi level lies in the band, and its size is rough", "VASP supplied the band edges' small steps from the k-mesh to the true extrema, and the spin–orbit shift", "in choosing the cells, any more or less O than a stoichiometric face has was priced at whichever end of the semiconductor's range of chemical potentials favours it least", "the search could add or remove outer atoms, so the element that meets the contact needn't be the one that usually ends this face"], "caution": "Some of these results are doubtful; see the notes after them.", "electron_barrier_eV": -0.21, "hole_barrier_eV": 2.71, "hse06_band_gap_eV": 2.5, "interface_energy_J_per_m2": 1.3, "interface_energy_with_no_reservoir_J_per_m2": 1.45, "values_are": "means over the cells", "cells_without_a_result": 0, "barrier_standard_error_eV": 0.27, "barrier_standard_error_is": "from the 0.27 eV by which such a contact's cells usually scatter", "chemical_potentials_against_the_elements_eV": {"Zn": -1.64, "O": -1.64, "Ir": -0.33, "Ge": -0.33}, "cells": [{"contact_face": "(010)", "contact_strains_percent": [3.1, 0.7], "area_angstrom2": 36.3, "formula": "Ge16Ir14O36Zn36", "electron_barrier_eV": -0.21, "hole_barrier_eV": 2.71, "interface_energy_J_per_m2": 1.3, "rough_electron_barrier_at_the_opposite_face_eV": 0.5, "k_mesh": [6, 4, 1], "largest_force_eV_per_angstrom": 0.106, "relaxation_settled": true, "thickest_mixed_layer_angstrom": 0.0, "contact_atoms": 30, "contact_atoms_over_3.6_angstrom_from_the_semiconductors": 24, "structure_from_the_learned_potential": {"lattice_angstrom": [[4.858, 2.805, 0.0], [-3.239, 5.61, 0.0], [-1.425, -3.039, 37.522]], "species": ["Ge", "Ge", "Ir", "Ir", "Ir", "Ge", "Ge", "Zn", "Zn", "Zn", "Zn", "O", "O", "O", "O", "Zn", "Zn", "Zn", "Zn", "O", "O", "O", "O", "Zn", "Zn", "Zn", "Zn", "O", "O", "O", "O", "Zn", "Zn", "Zn", "Zn", "O", "O", "O", "O", "Zn", "Zn", "Zn", "Zn", "O", "O", "O", "O", "Zn", "Zn", "Zn", "Zn", "O", "O", "O", "O", "Zn", "Zn", "Zn", "Zn", "O", "O", "O", "O", "Zn", "Zn", "Zn", "Zn", "O", "O", "O", "O", "Zn", "Zn", "Zn", "Zn", "O", "O", "O", "O", "Ge", "Ge", "Ir", "Ir", "Ir", "Ge", "Ge", "Ge", "Ir", "Ge", "Ir", "Ir", "Ir", "Ge", "Ge", "Ge", "Ir", "Ge", "Ir", "Ir", "Ir", "Ge", "Ge"], "cartesian_positions_angstrom": [[3.045, 4.363, -14.666], [-1.471, 6.655, -14.597], [-1.317, 3.981, -14.528], [0.857, 5.823, -14.495], [-0.045, 1.679, -13.009], [1.703, 7.703, -13.212], [0.637, 3.992, -12.966], [-0.012, 0.135, -10.796], [1.53, 2.752, -10.859], [3.302, 5.526, -10.876], [0.055, 5.619, -10.429], [1.706, 6.592, -10.234], [3.128, 3.69, -10.122], [1.658, 0.952, -10.069], [-0.045, 3.741, -10.028], [3.209, 3.733, -8.139], [1.611, 0.96, -8.069], [1.668, 6.572, -8.172], [-0.005, 3.72, -8.056], [3.223, 5.598, -7.51], [0.031, 5.634, -7.559], [1.616, 2.811, -7.47], [4.847, 2.811, -7.538], [-1.626, 2.805, -5.518], [0.008, 5.618, -5.546], [-0.004, -0.001, -5.536], [1.62, 2.808, -5.487], [1.617, 6.549, -4.917], [1.621, 0.926, -4.922], [3.246, 3.745, -4.91], [-0.008, 3.753, -4.92], [1.619, 6.545, -2.929], [1.619, 0.935, -2.929], [3.239, 3.74, -2.929], [0.0, 3.74, -2.929], [-1.619, 2.805, -2.296], [0.0, 5.61, -2.296], [0.0, 0.0, -2.296], [1.619, 2.805, -2.296], [-1.619, 2.805, -0.316], [0.0, 5.61, -0.316], [0.0, 0.0, -0.316], [1.619, 2.805, -0.316], [1.619, 6.545, 0.316], [1.619, 0.935, 0.316], [3.239, 3.74, 0.316], [0.0, 3.74, 0.316], [1.619, 6.545, 2.296], [1.619, 0.935, 2.296], [3.239, 3.74, 2.296], [0.0, 3.74, 2.296], [-1.619, 2.805, 2.929], [0.0, 5.61, 2.929], [0.0, 0.0, 2.929], [1.619, 2.805, 2.929], [-1.624, 2.799, 4.902], [-0.001, 5.61, 4.89], [0.001, -0.005, 4.897], [1.62, 2.799, 4.9], [1.612, 6.542, 5.549], [1.622, 0.928, 5.549], [3.242, 3.733, 5.542], [-0.001, 3.743, 5.532], [-0.003, 3.754, 7.49], [-1.611, 6.526, 7.511], [1.601, 6.54, 7.512], [3.248, 3.72, 7.51], [-1.622, 2.809, 8.102], [1.603, 2.794, 8.123], [-3.22, 5.596, 8.173], [0.001, 5.604, 8.231], [-1.59, 2.716, 10.047], [1.607, 2.869, 10.079], [-0.042, 0.057, 10.138], [-0.027, 5.563, 10.196], [3.206, 3.719, 10.645], [1.641, 6.556, 10.78], [-0.047, 3.694, 10.798], [1.629, 0.961, 10.851], [2.071, 6.426, 12.593], [1.534, 1.518, 12.687], [-0.445, 2.944, 12.815], [0.312, 7.0, 14.122], [-1.867, 5.21, 14.236], [3.998, 3.8, 14.178], [0.541, 4.493, 14.308], [1.971, 6.371, 15.98], [2.172, 3.73, 15.954], [1.566, 1.348, 15.974], [-0.548, 2.818, 15.865], [0.306, 7.048, 17.651], [-1.852, 5.182, 17.709], [0.502, 4.462, 17.665], [4.113, 3.867, 17.668], [1.934, 6.34, 19.408], [2.138, 3.744, 19.362], [1.589, 1.331, 19.443], [-0.553, 2.801, 19.42], [0.324, 7.063, 21.137], [-1.82, 5.153, 21.19], [0.551, 4.44, 21.147], [4.036, 3.871, 21.15]]}, "structure_relaxed_in_r2scan": {"lattice_angstrom": [[4.858, 2.805, 0.0], [-3.239, 5.61, 0.0], [-1.39, -3.212, 37.375]], "species": ["Ge", "Ge", "Ir", "Ir", "Ir", "Ge", "Ge", "Zn", "Zn", "Zn", "Zn", "O", "O", "O", "O", "Zn", "Zn", "Zn", "Zn", "O", "O", "O", "O", "Zn", "Zn", "Zn", "Zn", "O", "O", "O", "O", "Zn", "Zn", "Zn", "Zn", "O", "O", "O", "O", "Zn", "Zn", "Zn", "Zn", "O", "O", "O", "O", "Zn", "Zn", "Zn", "Zn", "O", "O", "O", "O", "Zn", "Zn", "Zn", "Zn", "O", "O", "O", "O", "Zn", "Zn", "Zn", "Zn", "O", "O", "O", "O", "Zn", "Zn", "Zn", "Zn", "O", "O", "O", "O", "Ge", "Ge", "Ir", "Ir", "Ir", "Ge", "Ge", "Ge", "Ir", "Ge", "Ir", "Ir", "Ir", "Ge", "Ge", "Ge", "Ir", "Ge", "Ir", "Ir", "Ir", "Ge", "Ge"], "cartesian_positions_angstrom": [[2.873, 4.524, -14.55], [-1.459, 6.945, -14.482], [-1.372, 4.112, -14.658], [0.782, 6.04, -14.546], [-0.075, 1.908, -13.034], [1.68, 7.923, -13.324], [0.338, 4.315, -12.867], [-0.003, 0.102, -10.824], [1.505, 2.689, -10.929], [3.334, 5.516, -10.814], [0.07, 5.528, -10.643], [1.707, 6.564, -10.237], [3.127, 3.639, -10.167], [1.689, 0.874, -10.111], [0.001, 3.662, -9.963], [3.207, 3.697, -8.185], [1.643, 0.915, -8.138], [1.66, 6.536, -8.216], [0.012, 3.693, -8.035], [3.216, 5.558, -7.504], [0.045, 5.604, -7.52], [1.64, 2.755, -7.458], [4.858, 2.785, -7.552], [-1.627, 2.785, -5.533], [0.015, 5.605, -5.544], [0.003, -0.015, -5.569], [1.632, 2.783, -5.499], [1.625, 6.54, -4.899], [1.622, 0.904, -4.901], [3.256, 3.724, -4.895], [0.0, 3.729, -4.907], [1.619, 6.545, -2.929], [1.619, 0.935, -2.929], [3.239, 3.74, -2.929], [0.0, 3.74, -2.929], [-1.619, 2.805, -2.296], [0.0, 5.61, -2.296], [0.0, 0.0, -2.296], [1.619, 2.805, -2.296], [-1.619, 2.805, -0.316], [0.0, 5.61, -0.316], [0.0, 0.0, -0.316], [1.619, 2.805, -0.316], [1.619, 6.545, 0.316], [1.619, 0.935, 0.316], [3.239, 3.74, 0.316], [0.0, 3.74, 0.316], [1.619, 6.545, 2.296], [1.619, 0.935, 2.296], [3.239, 3.74, 2.296], [0.0, 3.74, 2.296], [-1.619, 2.805, 2.929], [0.0, 5.61, 2.929], [0.0, 0.0, 2.929], [1.619, 2.805, 2.929], [-1.622, 2.807, 4.91], [-0.0, 5.617, 4.893], [0.002, 0.006, 4.902], [1.624, 2.808, 4.906], [1.612, 6.551, 5.536], [1.624, 0.936, 5.543], [3.244, 3.741, 5.542], [0.003, 3.751, 5.526], [0.007, 3.771, 7.495], [-1.607, 6.541, 7.515], [1.595, 6.56, 7.507], [3.252, 3.732, 7.525], [-1.625, 2.829, 8.068], [1.605, 2.804, 8.117], [-3.214, 5.61, 8.164], [0.004, 5.619, 8.222], [-1.606, 2.769, 10.017], [1.63, 2.892, 10.092], [-0.029, 0.076, 10.149], [-0.022, 5.588, 10.205], [3.229, 3.766, 10.602], [1.637, 6.576, 10.769], [-0.037, 3.713, 10.749], [1.639, 0.983, 10.835], [2.047, 6.409, 12.597], [1.542, 1.501, 12.684], [-0.438, 2.948, 12.762], [0.285, 7.017, 14.12], [-1.889, 5.197, 14.216], [3.951, 3.82, 14.15], [0.545, 4.495, 14.277], [1.942, 6.338, 15.96], [2.18, 3.73, 15.95], [1.51, 1.358, 15.941], [-0.557, 2.86, 15.855], [0.263, 7.072, 17.58], [-1.88, 5.177, 17.633], [0.483, 4.485, 17.628], [4.11, 3.883, 17.631], [1.866, 6.355, 19.363], [2.125, 3.734, 19.313], [1.54, 1.349, 19.362], [-0.608, 2.84, 19.366], [0.258, 7.049, 21.114], [-1.89, 5.17, 21.069], [0.498, 4.516, 21.012], [4.061, 3.848, 21.053]]}}], "notes_on_the_results": {"notes": ["at electron barriers under 0.37 eV the Fermi level is inside r²SCAN's own conduction band, whose electrons may hold the barrier up", "the search could add or remove atoms at the chemical potentials given, as if from a reservoir, and the interface energy includes what that gained; had the two crystals been their only source, with pure elements left over, the same cells would give 1.45 J/m², or less if those elements reacted in turn"]}, "run_times": ["structure search with the learned potential PET-MAD (102 atoms): 695 s on 16 vCPUs (AMD EPYC).", "r²SCAN relaxation in our DFT code (102 atoms): 106 s on 16 vCPUs (AMD EPYC).", "r²SCAN single point in our DFT code (102 atoms): 199 s on 16 vCPUs (AMD EPYC)."]}